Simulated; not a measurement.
{"formula": "Pd5Pt2Cu", "space_group": "I4/mmm", "property": "electric field gradients and quadrupole couplings", "method": {"name": "r²SCAN", "program": "our DFT code", "known_error": "These runs use's own PAW data, which differ from the ground state's."}, "notes": ["The gradients are for atoms at rest. Vzz is the tensor's principal value of largest size. A coupling is the size of eQVzz/h, for the isotope's tabulated quadrupole moment Q (Stone, IAEA, INDC(NDS)-0833, 2021). A site's number counts its element's sites in the structure's order.", "Spin–orbit coupling is left out, which can move the gradients at and beside Pt. In our tests it moved some heavy elements' by next to nothing, and Bi's in Bi₂Se₃ by over half.", "We haven't compared a gradient at Pt with measurement, so the known error doesn't cover it."], "caution": "Some of these results are doubtful; see the notes after them.", "structure": {"cell": {"a": 3.883, "c": 15.497}, "sites": [["Pd", "2a", 0, 0, 0], ["Pd", "8g", 0, 0.5, 0.1211], ["Pt", "4e", 0, 0, 0.2485], ["Cu", "2b", 0, 0, 0.5]], "relaxed_in": "r²SCAN", "starting_structure": "a calculated one from the Alexandria database"}, "values": {"sites": {"Pd1": {"Vzz_1e21_V_per_m2": 2.4, "asymmetry": 0.0, "isotope": "105Pd", "quadrupole_coupling_size_MHz": 38.3, "highest_NQR_line_MHz": 11.5}, "Pd2": {"Vzz_1e21_V_per_m2": -1.73, "asymmetry": 0.37, "isotope": "105Pd", "quadrupole_coupling_size_MHz": 27.5, "highest_NQR_line_MHz": 8.05}, "Pt": {"Vzz_1e21_V_per_m2": -1.55, "asymmetry": 0.0, "Vzz_axis": "along c"}, "Cu": {"Vzz_1e21_V_per_m2": 0.81, "asymmetry": 0.0, "isotope": "63Cu", "quadrupole_coupling_size_MHz": 4.33, "highest_NQR_line_MHz": 2.16}}}, "ground_state": {"method": "r²SCAN", "program": "our DFT code", "energy_above_hull_meV_per_atom": 27, "magnetic_order": "none"}, "notes_on_the_results": {"notes": ["At Pt, a coarser mesh of k-points changes the gradient by 11%.", "By Löwdin's projections in our DFT code, Pt's d orbitals hold 8.97 electrons, and dxy + dx²−y² − (dxz + dyz)/2 − dz² is −0.07, with z along the axis of Vzz. These counts move charge from anions to cations, so they compare only between sites with like neighbours, and to about 0.03 electron. A positive imbalance makes Vzz more positive, but uneven p orbitals, which aren't counted, often outweigh it.", "The gradient at Pd1, Pd2 and Pt is what is left of large parts that cancel. In our repeats of gradients over 0.3 × 10²¹ V/m² that passed our other checks, our DFT code's and VASP's sizes differed by over a quarter at 3 of 36 sites of Pd.", "At Pd1, Pd2 and Cu, a coarser mesh of k-points may change the gradient by up to a quarter, or by 0.04 × 10²¹ V/m² where it is small.", "The remaining notes are on the crystal's structure and ground state.", "The crystal lies 27 meV per atom above another structure of this formula, one built by analogy with a form of Li₂Pd₅Cu, in space group Immm."]}, "run_times": {"this_property": ["Our DFT code, r²SCAN single point with electric field gradients (8 atoms, 3,456 k-points): 77 s on 4 vCPUs (Intel Xeon).", "Our DFT code, r²SCAN single point with electric field gradients on a coarser k-mesh as a check (8 atoms, 1,728 k-points): 41 s on 4 vCPUs (Intel Xeon).", "Our DFT code, r²SCAN single point (8 atoms, 800 k-points): 38 s on 4 vCPUs (Intel Xeon).", "Together these used 10 vCPU-minutes."]}}